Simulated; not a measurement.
{"formula": "PdCu2Au", "space_group": "I4/mmm", "property": "optical response and colour of a metal", "method": {"name": "r²SCAN", "program": "dft", "known_error": "In our tests on 21 metals, its reflectance near 633 nm missed the measured one by 4 percentage points in the median, but by 19 to 28 in copper, TiN and AuAl₂, and in an earlier test by 38 in VN."}, "notes": ["The spectrum is that of independent particles, without local fields or spin–orbit coupling. The free electrons' damping isn't calculated, but taken as 0.1 eV. The transitions between bands are smeared by 0.1 eV, and their lifetimes, which would smooth peaks and dips, are left out.", "A reflectance is a flat surface's at normal incidence, and the colour is that of its mirror reflection in daylight. They and ε are means over polarisations. The film is free-standing and has that mean ε, and the sunlight is AM1.5G. The sphere is far smaller than the wavelength, and a value for a range is a mean over photon energy.", "r²SCAN puts the filled d bands of Cu and Au too high, so any transitions from them begin too low, in a true metal by some tenths of an eV.", "The lowest plasmon is taken as the first energy at which ε₁ rises through zero with an ε₂ under 2, or under 5 if that zero is sharp."], "values": {"unscreened_plasma_energy_of_free_electrons_eV": 6.99, "least_unscreened_plasma_energy_over_polarisations_eV": 6.64, "polarisation_of_plasmon_and_onset": "along c", "lowest_plasmon_eV": null, "interband_onset_eV": null, "reflectance_percent": {"450 nm": 55, "550 nm": 61, "633 nm": 65, "650 nm": 66}, "permittivity_at_633_nm": {"ε1": -10, "ε2": 16}, "interband_ε2": {"0.5 eV": 8.6, "0.75 eV": 6.8, "1 eV": 15, "1.25 eV": 24, "1.5 eV": 26, "2 eV": 15, "3 eV": 9.2, "5 eV": 5.6}, "plasmonic_quality_−ε1/ε2_at_633_nm": 0.63, "colour_CIELAB": {"L*": 82, "a*": 1, "b*": 5, "C*": 5}, "sunlight_absorbed_by_an_opaque_piece_percent": 32, "daylight_through_a_10_nm_film_percent": 29, "width_of_hyperbolic_range_eV": 0.0, "absorption_of_a_small_sphere_in_water_um2_per_um3": {"400 to 700 nm": 21, "700 to 1350 nm": 4.8}, "mean_interband_ε2_from_800_to_2500_nm": 16}, "structure": {"cell": {"a": 4.001, "c": 6.909}, "sites": [["Pd", "2a", 0, 0, 0], ["Cu", "4d", 0, 0.5, 0.25], ["Au", "2b", 0, 0, 0.5]], "relaxed_in": "r²SCAN", "starting_structure": "a calculated one from the Open Quantum Materials Database"}, "ground_state": {"method": "r²SCAN", "program": "dft", "energy_above_hull_meV_per_atom": 0, "magnetic_order": "none"}, "notes_on_the_results": {"notes": ["The free electrons' plasma energy is 6.99 eV (6.6 across c and 7.6 along c). The plasmon is given for light polarised along c, where the crystal conducts best. That polarisation's ε₁ first rises through zero at 6.20 eV, but with an ε₂ of 4.0 that is too damped to count as a plasmon. With such a loss a zero counts only if its width is under a fifth of its energy, and this one's width is more than that energy. That polarisation has no plasmon up to 24 eV.", "Up to 8 eV, the mean ε₂ of the transitions between bands has a local peak of 28 at 1.4 eV. For light polarised along c, the ε₂ of the transitions between bands is already over 1 at 0.3 eV, the lowest energy that is looked at, so no onset is given.", "At 633 nm, depending on the polarisation, it reflects 66% across c and 62% along c, a contrast of 5 points by the unrounded values.", "The absorption of a small sphere of it in water has no strong, clear peak between 0.5 and 5 eV, but rises to 79 μm² per μm³ by 5 eV. The sphere's plasmon needs ε₁ near −3.5 and a small ε₂.", "From 6.69 eV to 7.14 eV, ε₁ is negative for one polarisation and positive for another, and that is the widest of several such stretches. But to count as hyperbolic it has to be larger in size than ε₂ in both, and no such range is 0.05 eV wide. Within that stretch it comes nearest at 6.98 eV, where ε is −0.13 + 3.5i across c and 0.14 + 3.4i along c."]}, "run_times": {"this_property": ["r²SCAN single point with independent-particle optics (4 atoms, 1,024 k-points, 62 bands, k·p interpolation between the k-points): 57 s on 4 vCPUs (AMD EPYC)."]}}